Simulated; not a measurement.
{"formula": "Ba3Ag2Zn2Sb4", "space_group": "P-3m1", "property": "orbital make-up of the electronic states", "method": {"name": "r²SCAN+rVV10, with Löwdin's projections of the states", "program": "our DFT code", "known_error": "In our tests on 61 crystals, our DFT code and VASP agreed within 0.05 eV on a centre and 1 point on a share nine times in ten, but another choice of orbitals often changes a share by 10 to 60% of itself, and typically moves a centre by 0.1 eV, or by 0.3 for an early metal's d and 0.7 for a metal's p."}, "notes": ["Our DFT code projects the states on free atoms' orbitals, made orthogonal by Löwdin's method, and our own script averages over energy, so counts and shares are approximate.", "A shell's centre is the mean energy of the middle 80% of its filled states, over all its element's atoms, and its marks are the means around their 10% and 90% points. Its count includes its share of the bonds, so a formally empty shell has one too.", "In our tests against measurement (in arXiv:1505.05245 and arXiv:2007.11150), r²SCAN put the d states of Zn and Cd 1.6 to 3.2 eV too high.", "Energies are from the Fermi level, and states are counted down to −12 eV, or −17 for Ba 5p, Zn 3d, Sb 5s and Sb 5p. A shell may have gaps between its marks, so its centre is a mean and needn't be a level. Weight in a distant band can pull a mark far out, and the centre too.", "Densities of states are of both spins, and are converged to about 5%, except beside narrow peaks and in dips. Those at the Fermi level are averaged over about 0.1 eV, so beside a steep edge they take in its tail.", "The rest of the states lies in shells that aren't named, such as most elements' outer s, or in no orbital, as between the atoms. Most metals' empty p shells aren't projected on, so their neighbours' counts and shares take in part of that weight.", "The empty d shell of Ba is projected on for the shares, and not for the counts.", "The d shell of Ba is wide enough to take in part of the neighbours' states, so its weight at the Fermi level can be too high.", "These states are calculated without spin–orbit coupling, which would split Ba 5p and Sb 5p."], "values": {"filled_shells": {"Ba 5p": {"electrons_per_atom": 6.0, "centre_eV": -13.92, "lower_mark_eV": -14.1, "upper_mark_eV": -13.5}, "Ag 4d": {"electrons_per_atom": 9.9, "centre_eV": -5.13, "lower_mark_eV": -5.6, "upper_mark_eV": -4.3}, "Zn 3d": {"electrons_per_atom": 10.0, "centre_eV": -7.59, "lower_mark_eV": -7.7, "upper_mark_eV": -7.4}, "Sb 5s": {"electrons_per_atom": 1.8, "centre_eV": -9.39, "lower_mark_eV": -10.1, "upper_mark_eV": -5.9}, "Sb 5p": {"electrons_per_atom": 4.6, "centre_eV": -2.36, "lower_mark_eV": -5.1, "upper_mark_eV": -1.1}}, "states_at_the_fermi_level_per_eV_per_atom": 0.049, "mean_states_per_eV_per_atom_in_ranges_from_the_fermi_level": {"−1.5 to 0 eV": 0.41, "−0.3 to 0 eV": 0.04, "0 to 0.3 eV": 0.051, "0 to 1.5 eV": 0.33}, "shares_at_the_fermi_level_percent": {"Sb 5p": 60, "Ba 5d": 12, "Ag 4d": 9, "Sb 5s": 1, "the rest": 18}, "states_at_the_fermi_level_per_eV_per_atom_of_its_element": {"Ba 5d": 0.022, "Ag 4d": 0.023, "Zn 3d": 0.001, "Sb 5s": 0.002, "Sb 5p": 0.08}}, "structure": {"cell": {"a": 4.74, "c": 17.107}, "sites": [["Ba", "1a", 0, 0, 0], ["Ba", "2c", 0, 0, 0.275], ["Ag", "2d", "1/3", "2/3", 0.1389], ["Zn", "2d", "1/3", "2/3", 0.5624], ["Sb", "2d", "1/3", "2/3", 0.4015], ["Sb", "2d", "1/3", "2/3", 0.8635]], "relaxed_in": "r²SCAN+rVV10", "starting_structure": "a calculated one, made by putting other elements into a structure from the Materials Project or the Crystallography Open Database and relaxing it with the learned potential PET-OMat"}, "ground_state": {"method": "r²SCAN+rVV10", "program": "our DFT code", "energy_above_hull_meV_per_atom": 38, "magnetic_order": "none"}, "notes_on_the_results": {"notes": ["Within 1.5 eV of the Fermi level the density of states, per eV and atom and averaged over about 0.1 eV, is highest (1.16) at −1.30 eV. It stays above half of that from −2.12 to −1.07 eV, which reaches beyond those 1.5 eV. Within 1.5 eV of the Fermi level it is lowest (0.020) at −0.10 eV."]}, "run_times": {"this_property": ["Our DFT code, r²SCAN+rVV10 single point with density of states, 2 runs (11 atoms, 243 k-points, 1,024-point k-mesh for the density of states): 30 s each on 16 vCPUs (AMD EPYC).", "Of these, the runs added for the analysis of the shells (methods run: r²SCAN+rVV10) used 8.0 vCPU-minutes.", "Of these, the runs added for the analysis of the Fermi level (methods run: r²SCAN+rVV10) used 8.0 vCPU-minutes.", "A calculation may also rest on runs that weren't added for it."]}}